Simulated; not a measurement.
{"formula": "Rb3U3TiS8", "space_group": "R-3m", "property": "Bader charges", "method": {"name": "r²SCAN+rVV10, with Bader's analysis of the density", "program": "our DFT code", "known_error": "In our tests on over 100 crystals, our DFT code's and VASP's mean charges of an element differed by 0.01 e in the median, and by about 0.3 e at most, in perchlorates, where our DFT code's match a calculation with all the electrons."}, "notes": ["A Bader charge is not an oxidation state: in a salt it's usually smaller, and in an alloy it also counts how the atoms share the space.", "Our own script averages the atoms' charges, and gives any maximum of the density on a bond between two like atoms of a non-metal or metalloid to those atoms.", "Electrons between the atoms, as in an electride, count as an atom's unless the density has a maximum there.", "The values leave out spin–orbit coupling.", "The remaining notes are on the crystal's structure and ground state.", "A partly filled 5f shell has several states in r²SCAN, and a calculation can end in one that is up to 0.1 eV per atom above the lowest, with another gap and another ranking of the magnetic orders.", "The ground state's moments on uranium are the spins alone, without the orbital moments that spin–orbit coupling brings. The real moments on uranium, and their order, may be quite different, or they may vanish.", "r²SCAN puts the filled 5f levels of uranium too high and the empty ones too low, which can close a gap, and then makes its magnetic order unreliable.", "Without a U, r²SCAN+rVV10 can turn an insulating sulfide or selenide with moments into a metal, as r²SCAN did GaV₄S₈ in our tests, though most such metals had no gap in HSE06 either.", "r²SCAN+rVV10 can give a metal moments that are too large, or that the real one lacks, and can choose the wrong order."], "caution": "The crystal's structure or ground state is in some doubt; see the notes after the results.", "values": {"mean_charges_e": {"Rb": 0.81, "U": 2.0, "Ti": 1.64, "S": -1.26}, "mean_basin_volumes_Å3": {"Rb": 27.9, "U": 20.5, "Ti": 11.1, "S": 31.6}}, "structure": {"cell": {"a": 7.96, "c": 23.199}, "sites": [["Rb", "9d", 0.5, 0, 0.5], ["U", "9e", 0.5, 0, 0], ["Ti", "3a", 0, 0, 0], ["S", "6c", 0, 0, 0.2678], ["S", "18h", 0.1584, 0.8416, 0.0612]], "relaxed_in": "r²SCAN+rVV10", "starting_structure": "a calculated one from the Alexandria database"}, "ground_state": {"method": "r²SCAN+rVV10", "program": "our DFT code", "energy_above_hull_meV_per_atom": 33, "magnetic_order": "ferromagnetic", "kind_of_order_is_decided_in_this_method": false}, "notes_on_the_results": {"notes": ["The basins leave out 4% of the cell, where the density is under 0.001 electrons per bohr³.", "The remaining notes are on the crystal's structure and ground state.", "The magnetic order is undecided, since the lowest states are too close to rank with confidence.", "The Ti ions lie on a symmetry axis and, by a rough count from the net moment, may have their d level partly filled, and no run started from a Jahn–Teller distortion that alternates from ion to ion. So r²SCAN+rVV10 could have missed a gap that needs such a distortion, or an order of the orbitals or charges."]}, "run_times": {"this_property": ["Our DFT code, r²SCAN+rVV10 single point with Bader charges (15 atoms, 256 k-points, spin-polarised): 1.8 min on 16 vCPUs (Intel Xeon)."]}}